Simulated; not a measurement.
{"material": "amorphous Zr₆₅Au₁₃Ni₁₂Si₁₀", "nominal_atomic_percent": {"Au": 13.0, "Ni": 12.0, "Si": 10.0, "Zr": 65.0}, "how_its_cells_were_made": "The learned potential PET-MAD-S 1.6 cooled 6 melts of about 100 atoms (starting temperature 2300 to 2700 K) at 25 to 30 K/ps, with its pressure corrected to DFT's, to 45% of their starting temperature, and then to 300 K in a few ps. VASP, in r²SCAN at one k-point, without spin, then relaxed each glass's atoms and volume at 0 K. So fast a quench leaves more disorder than a real glass has, and the composition may really crystallise or unmix.", "cell": "Number 6 of 6. One cell's values scatter about the glass's.", "atoms_in_the_cell": {"Au": 14, "Ni": 12, "Si": 10, "Zr": 66}, "structure": {"method": "A learned potential's quench, relaxed in r²SCAN by VASP.", "cubic_cell_side_angstrom": 12.68, "positions_angstrom": {"Au": [[0.01, 11.92, 6.04], [8.65, 3.2, 9.76], [12.17, 11.76, 10.73], [4.28, 10.05, 9.41], [1.15, 8.78, 6.67], [1.44, 3.28, 7.22], [4.45, 7.2, 10.31], [0.05, 5.99, 11.15], [6.7, 11.57, 2.71], [4.4, 3.05, 9.62], [8.07, 9.23, 3.68], [6.72, 9.94, 0.36], [11.77, 9.53, 2.46], [3.8, 5.38, 6.67]], "Ni": [[4.76, 9.96, 5.92], [9.58, 8.67, 8.95], [1.77, 10.8, 10.17], [11.43, 7.96, 6.27], [10.42, 1.87, 8.13], [1.38, 0.83, 10.65], [11.3, 0.91, 3.73], [8.47, 2.7, 12.47], [4.04, 7.24, 1.7], [2.71, 1.18, 8.4], [10.54, 12.25, 8.75], [6.42, 2.39, 8.12]], "Si": [[3.19, 11.22, 2.17], [5.14, 2.66, 0.68], [0.27, 2.97, 10.9], [0.41, 2.28, 3.12], [1.76, 6.15, 2.42], [9.33, 6.18, 1.02], [5.79, 6.47, 3.25], [7.99, 5.68, 6.16], [4.22, 2.45, 4.17], [9.3, 10.69, 7.58]], "Zr": [[10.82, 10.06, 4.97], [3.9, 9.57, 12.2], [4.2, 2.56, 6.9], [6.05, 7.63, 5.78], [3.75, 8.04, 7.54], [5.98, 4.38, 4.91], [1.89, 4.19, 4.37], [6.54, 1.71, 2.68], [10.11, 7.3, 11.27], [0.06, 7.39, 4.22], [8.92, 3.32, 4.27], [9.37, 9.06, 1.05], [9.9, 1.93, 1.72], [11.81, 7.11, 8.66], [9.32, 11.93, 3.15], [9.96, 0.27, 6.06], [12.68, 1.41, 0.51], [10.65, 4.25, 12.11], [0.96, 4.12, 0.85], [0.13, 9.04, 11.74], [5.11, 9.27, 2.99], [9.45, 10.51, 10.59], [10.29, 1.24, 10.86], [6.05, 5.22, 8.36], [3.3, 7.12, 4.42], [11.8, 2.72, 5.63], [2.5, 10.14, 4.74], [1.06, 5.97, 6.88], [1.93, 1.08, 5.32], [11.53, 4.08, 8.81], [8.62, 3.24, 7.05], [7.27, 10.97, 5.7], [7.95, 0.3, 8.53], [2.91, 2.49, 11.9], [5.11, 12.21, 7.44], [8.28, 12.46, 0.23], [6.52, 11.42, 10.76], [4.53, 12.37, 4.31], [0.52, 11.99, 2.95], [5.04, 12.51, 0.55], [11.06, 11.59, 0.55], [4.03, 4.58, 2.16], [4.92, 4.97, 11.85], [7.09, 8.09, 10.69], [2.46, 6.73, 12.48], [6.65, 7.19, 0.86], [6.5, 1.92, 11.12], [8.92, 6.04, 8.75], [7.41, 4.33, 1.72], [11.25, 4.52, 2.88], [11.98, 10.12, 8.41], [0.11, 1.04, 8.46], [6.84, 9.55, 8.32], [12.0, 6.85, 1.19], [6.76, 1.33, 5.62], [7.79, 5.23, 11.48], [1.82, 8.88, 1.95], [2.2, 4.83, 9.61], [1.77, 11.82, 12.62], [2.26, 11.39, 7.72], [10.73, 5.48, 5.99], [2.8, 1.42, 2.12], [1.89, 8.23, 9.6], [8.76, 6.61, 3.64], [3.86, 0.02, 10.36], [8.95, 8.22, 6.48]]}}, "density": {"method": "The volume that VASP's r²SCAN gave after the learned potential's quench.", "known_error": "Against 31 measured amorphous metals it was 3% high on average, and its root-mean-square error in a change was 9%.", "g_per_cm3": 7.95}, "resistivity": {"method": "Calculated by the Kubo–Greenwood formula, in r²SCAN without spin, by our plane-wave PAW DFT code, at 500 eV on a shifted 3×3×3 mesh. The formula's delta function is broadened to a half-width of 0.1 eV at 1/e of its height. The conductivity is averaged over the axes. The structure is VASP's relaxed one, with no thermal motion, so the temperature enters only by the Fermi function. Spin–orbit coupling, localisation beyond the cell, and a real sample's impurities, voids and surfaces are left out.", "known_error": "It narrowly missed our bar on 93 measured amorphous metals with under 40% of Mn, Fe and Co. It was about 10% low on average, and the root-mean-square error of the logarithm was 26% (32% among films), against 53% for one constant. By a split made afterwards, the 71 that are based on transition metals give 21% against 28%, with 83% of clearly different pairs in the right order, where our bar is 85%. All ten that measure over 300 µΩ cm came out at 0.4 to 0.7 of that. Only one of the 93 held nitrogen, and none was a boride or phosphide of an early transition metal.", "cautions": ["Some of these results are doubtful; see the notes after them."], "at_300_k_microohm_cm": 187.0, "at_other_broadenings_microohm_cm": {"0.05 eV": 194.0, "0.2 eV": 176.0, "0.4 eV": 166.0}, "notes_on_the_results": {"cautions": ["In this cell, the program found no broadening at which the conductivity is level at 300 K.", "Among the checked alloys that were calculated at 100 to 200 µΩ cm, one constant did as well as this method (22%), so a small difference from another such alloy may not be real."]}}, "density_of_states": {"method": "Our sums over the same levels, in r²SCAN without spin, by our plane-wave PAW DFT code, each broadened by exp(−x²/s²) with s = 0.15 eV, and counting both spins.", "known_error": "It wasn't checked against measurements. A measured Sommerfeld coefficient is larger than the bare one, by the electrons' coupling to vibrations and spins.", "at_the_fermi_level_per_ev_and_atom": 0.89}, "run_times": ["r²SCAN ground state and Kubo–Greenwood sums in our DFT code (102 atoms): 434 s on 16 vCPUs (AMD EPYC)."]}